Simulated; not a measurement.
{"step": "MoI* → Mo* + I*", "face": "Mo(110)", "about": "Part of a network of reactions for the thermal atomic layer deposition of Mo on itself. The slab was cut from the crystal at rev-vdW-DF2's lattice (a = 3.149 Å), and is 6.7 Å thick, with its lowest 50% of atoms held. In rev-vdW-DF2's tests of this slab with Cl, CO and an adatom, a finer k-mesh than the energies' moved an energy of adsorption by up to 0.03 eV (1.5%), a wider cell (where the site was the same) by 0.02 eV (0.8%), and more held layers by 0.02 eV (0.9%), where the percentages are of those energies' mean size. ", "method": "Plane-wave PAW DFT in our DFT code. rev-vdW-DF2 made the structures and vibrations, from starts that learned potentials proposed, and r²SCAN+rVV10, optB88-vdW and RPBE are single points on those structures. optB88-vdW is close kin to rev-vdW-DF2, so their agreement shows little, and RPBE has no dispersion, so it binds large fragments too weakly. A star marks what is adsorbed. Each fragment is alone in its cell on a clean face, where a film that grows is crowded and rough. Energies are electronic, with no zero-point energy unless they say so. The slab is Mo64, with its lowest 32 atoms held, in a cell of 1.12 nm² by 22.5 Å, with a dipole correction. Its k-mesh is 2×2 shifted for structures and 3×3 for energies, which are extrapolated from a Gaussian smearing of 0.2 eV. Each energy had a search for lower electronic states. rev-vdW-DF2's also tested for a magnet, and the other methods have spin only where it found one. Wavenumbers are with the slab held still, so by the reduced mass the stretch of a bond to one of its atoms is too low, by up to about half where that atom is much the lighter. Reactants and products are each at their lowest found, and apart, from runs that aren't among those timed here. Atoms count as bonded within 1.22 times the sum of their covalent radii plus 0.1 Å, and hollows of different stacking aren't told apart.", "search": "The learned potential PET-MAD began 18 scans and 40 guesses with the bonds half made, and refined the lowest, which it also tried at 24 other places. Another learned potential climbed from 32 copies of the lowest tops. DFT tried 4 of the lowest paths, and a lower one may exist. Moves between sites and conformers are taken to be faster than the step. One calculator jumped between all these structures, which is the likely cause of any warning on its trajectory's energy.", "known_errors": ["Against 15 barriers of small molecules on Ru, Rh, Ir and NiAl, derived from measurements (three are those of functionals that match molecular beams, one of them RPBE), the mean absolute error was 0.41 eV (46% of the mean size) in rev-vdW-DF2, 0.50 (55%) in r²SCAN+rVV10, 0.35 (39%) in optB88-vdW and 0.16 (18%) in RPBE. On average rev-vdW-DF2 put the 7 from the gas 0.56 eV (77%) too low, the 5 splittings on the surface 0.29 eV (31%) too low and the 3 recombinations 0.28 eV (22%) too high. In rev-vdW-DF2, 29 differences between them of over 0.2 eV (0.87 on average) were 58% off, and 86% had the right sign. So rev-vdW-DF2 missed our pass mark (0.2 eV and 25%, with differences under 50% off and 85% right in sign). RPBE met it. Trends between faces are barely tested. No measured case had a halogen, a precursor or a large ligand, or was on Mo or a silicide.", "In all 26 whole reactions that were checked against tabulated enthalpies (of metal halides, carbonyls and RuO₄), all four methods put the way from the gaseous precursor to the film too far uphill, by a mean 1.6 to 1.9 eV a molecule (47% to 57% of the mean size). Their spread doesn't show this error, and how it's shared among the steps is unknown.", "A random 162 steps were searched again on PET-MAD alone, about three times as hard and from another seed. In rev-vdW-DF2 its top was over 0.1 eV lower (about 14% of a typical barrier) in 24, and that much higher in 11. Only 10 of the lower ones were converged saddles that lead to the products, and those were at most 0.5 eV lower.", "As a test of the program alone, VASP made r²SCAN+rVV10 single points on the same structures for 1099 steps of smaller fragments without spin. Its barriers differed from our DFT code's by a mean 0.004 eV (0.6% of their mean size), and by at most 0.03."], "outcome": "The top is a saddle that was converged on DFT's forces, with a negative curvature along its mode. DFT relaxations from its two sides gave the structures before and after it. Those could stop at 0.05 eV/Å, so either may be a shelf and no true minimum.", "top_above_the_reactants_eV": {"rev-vdW-DF2": 0.15, "r²SCAN+rVV10": 0.18, "optB88-vdW": 0.13, "RPBE": 0.11, "range": "0.07 eV, 49% of their mean size (0.05 eV without RPBE)"}, "reaction_energy_eV": {"rev-vdW-DF2": -0.11, "r²SCAN+rVV10": -0.11, "optB88-vdW": -0.12, "RPBE": -0.15, "range": "0.04 eV, 33% of their mean size (0.01 eV without RPBE)", "signs": "agree"}, "rates": {"about": "By transition-state theory, at kT/h over the highest in free energy of the top and the two sides, with no tunnelling, diffusion or count of equivalent paths. Where two fragments meet, a constant is per site, and is to be multiplied by both coverages. The adsorbate's atoms vibrate harmonically on a rigid slab, with imaginary modes and those under 50 cm⁻¹ raised to that, which understates the entropy of what is loosely bound.", "°C": [200, 300, 400], "forward": {"rev-vdW-DF2_zero_point_change_to_the_top_eV": 0.0, "rev-vdW-DF2_prefactor_over_the_top_at_300_°C_per_s": "1.4e+12", "log10_rate_constant_per_s": {"rev-vdW-DF2": [10.5, 10.8, 11.0], "r²SCAN+rVV10": [10.3, 10.6, 10.8], "optB88-vdW": [10.8, 11.1, 11.2], "RPBE": [11.0, 11.2, 11.3], "range": [0.7, 0.6, 0.5], "range_without_RPBE": [0.5, 0.5, 0.4]}}, "backward": {"rev-vdW-DF2_zero_point_change_to_the_top_eV": 0.0, "rev-vdW-DF2_prefactor_over_the_top_at_300_°C_per_s": "1.8e+12", "log10_rate_constant_per_s": {"rev-vdW-DF2": [9.5, 10.0, 10.3], "r²SCAN+rVV10": [9.2, 9.7, 10.1], "optB88-vdW": [9.7, 10.1, 10.5], "RPBE": [9.5, 10.0, 10.4], "range": [0.5, 0.4, 0.4], "range_without_RPBE": [0.5, 0.4, 0.4]}}}, "in_rev-vdW-DF2": {"apart": {"MoI*": "Mo to 4 Mo; I to 3 Mo", "Mo*": "Mo to 4 Mo", "I*": "I to 3 Mo"}, "along_the_path": {"before": {"eV_against_the_top_on_the_structures_mesh": -0.17, "parting_Mo1–I2_Å": 3.32, "bonded": "Mo to 4 Mo; I to 3 Mo"}, "top": {"eV_against_the_top_on_the_structures_mesh": 0.0, "parting_Mo1–I2_Å": 4.18, "bonded": "Mo to 4 Mo; I to 2 Mo"}, "after": {"eV_against_the_top_on_the_structures_mesh": -0.25, "parting_Mo1–I2_Å": 5.04, "bonded": "Mo to 4 Mo; I to 3 Mo"}}, "at_the_top": {"bonds_to_the_slab_Å": {"Mo1–Mo(s)": [2.39, 2.39, 2.77, 2.85], "I2–Mo(s)": [2.79, 2.81]}, "bader_charge_e": -0.51, "bader_charges_e": {"Mo1": -0.1, "I2": -0.41}, "work_function_eV": {"clean": 4.84, "with_it": 4.4}, "d_band_centre_of_the_bonded_atoms_when_clean_eV": -0.21, "largest_move_of_a_slab_atom_Å": 0.1, "wavenumbers_cm-1": "42i 55 71 121 134 232", "structure_Å": "Mo1 0.00 0.00 1.81; I2 1.42 -3.88 2.46; Mo(s) -0.88 -1.32 0.02; Mo(s) -1.78 1.26 0.10; Mo(s) 1.86 -1.30 0.09; Mo(s) 0.96 1.26 0.03; Mo(s) -0.02 -3.89 0.04; Mo(s) 2.84 -3.92 0.05"}}, "run_times": ["a search for a fragment's poses with the learned potential PET-MAD (66 atoms): 122 s on 16 vCPUs (AMD EPYC).", "a search for a step's saddles with the learned potential PET-MAD (66 atoms): 303 s on 16 vCPUs (AMD EPYC).", "rev-vdW-DF2 search for a saddle and its ends in our DFT code, with the learned potential PET-MAD choosing the steps, 2 runs (66 atoms): 580 to 1,114 s each on 16 vCPUs (AMD EPYC).", "rev-vdW-DF2 relaxation of a slab in our DFT code (64 atoms): 29 s on 16 vCPUs (AMD EPYC).", "rev-vdW-DF2 single point on a slab in our DFT code, with a search for lower electronic states, 3 runs (64 to 66 atoms): 19 to 434 s each on 16 vCPUs (AMD EPYC).", "r²SCAN+rVV10 single point on a slab in our DFT code, with a search for lower electronic states, 2 runs (64 to 66 atoms): 123 to 187 s each on 16 vCPUs (AMD EPYC).", "optB88-vdW single point on a slab in our DFT code, with a search for lower electronic states, 2 runs (64 to 66 atoms): 37 to 60 s each on 16 vCPUs (AMD EPYC).", "RPBE single point on a slab in our DFT code, with a search for lower electronic states, 2 runs (64 to 66 atoms): 32 to 53 s each on 16 vCPUs (AMD EPYC).", "searches for saddles and their ends with a learned potential, and not DFT (66 atoms): 5 s on one shared H100.", "rev-vdW-DF2 force constants of an adsorbate by finite differences in our DFT code (66 atoms): 181 s on 16 vCPUs (AMD EPYC)."]}